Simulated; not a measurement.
{"formula": "CoV2Te6", "space_group": "C2/m", "property": "magnetic ground state among collinear orders", "method": {"name": "r²SCAN+rVV10", "program": "dft", "known_error": "On metals of V to Ni other than oxides and halides in our tests, it told rightly whether a magnet has a net moment or is an antiferromagnet in 82 of 96, made strong magnets' net moments 14% too large on average, and gave moments to 13 of 22 that have no magnetic order. Its competing phases and elements may have used any of our builds. Put on one zero, their energies agreed within 0.13 meV per atom in nine of ten, but about one magnetic run in fifty ended in another state."}, "notes": ["The moments are spins alone, and a site's is that within a sphere whose radius is about 0.4 of its atom's shortest bond.", "A label such as Te1 counts that element's sites, in the structure's order.", "The values with spin–orbit coupling rest on a further run, with no atom moved and the spins started along c. All the others leave it out.", "Plain r²SCAN's moments in the antiferromagnetic metals that we tested were about right where the measured ones are large, but 1 to 2 μB too high where those are about 2 μB or less. Plain r²SCAN also gives moments, small or large, to many metals that have no magnetic order."], "caution": "Some of these results are doubtful; see the notes after them.", "structure": {"cell": {"a": 14.262, "b": 3.629, "c": 8.95, "beta": 103.89}, "sites": [["Co", "2a", 0, 0, 0], ["V", "4i", 0.3151, 0, 0.6413], ["Te", "4i", 0.0375, 0, 0.2924], ["Te", "4i", 0.3216, 0, 0.3462], ["Te", "4i", 0.3709, 0, 0.9587]], "relaxed_in": "r²SCAN+rVV10", "starting_structure": "a calculated one from the Open Quantum Materials Database"}, "values": {"magnetic_order": "antiferromagnetic", "kind_of_order_is_decided_in_this_method": false, "net_moment_μB_per_formula_unit": 0.0, "site_moments_μB": {"Co": [0.08, -0.08], "V": [1.6, -1.6], "Te1": [0.07, -0.07], "Te2": [0.12, -0.12], "Te3": [0.05, -0.05]}, "with_spin_orbit": {"sizes_of_spin_moments_μB": {"V": 1.63}}, "without_it_on_the_same_k_points": {"sizes_of_spin_moments_μB": {"V": 1.63}}, "list_of_orders": [{"order": "the ground state's order (spins opposed in none of the V–V pairs at 3.30 Å, all at 6.38 Å and none at 7.26 Å)", "energy_meV_per_magnetic_atom": -4.3}, {"order": "parallel spins", "energy_meV_per_magnetic_atom": 0}, {"order": "spins opposed in none of the V–V pairs at 3.30 Å, all at 6.38 Å and 1/3 at 7.26 Å", "energy_meV_per_magnetic_atom": 1.3}, {"order": "spins opposed in 1/4 of the V–V pairs at 3.30 Å, half at 6.38 Å and 5/6 at 7.26 Å", "energy_meV_per_magnetic_atom": 34}, {"order": "spins opposed in all of the V–V pairs at 3.30 Å, all at 6.38 Å and 1/3 at 7.26 Å", "energy_meV_per_magnetic_atom": 108}]}, "ground_state": {"method": "r²SCAN+rVV10", "program": "dft", "energy_above_hull_meV_per_atom": 86}, "notes_on_the_results": {"notes": ["By their coarse meshes of k-points, the list's energies can be several meV off.", "The crystal's relaxation moved far from the starting structure.", "The magnetic order is undecided, since the lowest states are too close to rank with confidence. One of them has a net moment of 2.7 μB per formula unit, and the values are for another. Spins are parallel out to 6.10 Å, and opposed in all of the V–V pairs at 6.37 Å and in none at 7.26 Å.", "This is the lowest state found from 24 collinear starts. The list's distances and energies, per V, are from rougher runs with fewer k-points, on the structure relaxed from parallel spins. With the two compared states relaxed and with the full k-points, this state lies 2.8 meV per V below parallel spins. The list leaves out further states, from +76 up."]}}